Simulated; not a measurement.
{"formula": "Dy2Tc2O7", "space_group": "Fd-3m", "property": "band gap", "method": {"name": "HSE06, without phonons or spin–orbit coupling", "program": "our DFT code", "known_error": "In our one test on a magnet of a 4d or 5d metal HSE06's gap was about 2 eV wider than the measured one, and in 44 magnetic insulators of 3d metals it missed by 0.7 eV on average."}, "notes": ["Whether the gap is direct is judged in the zone of the magnetic cell, which is twice as large as the crystal's primitive cell and folds its bands.", "Real 4f levels can lie within the gap, and absorb light below it.", "Excitations within a partly filled d shell can absorb light far below this gap.", "The remaining notes are on the crystal's structure and ground state.", "Dy is calculated as trivalent, with its 4f electrons held in the core, so their moment and levels are left out. Its PAW file is pslibrary's, regenerated with an added f projector that was set by agreement with VASP.", "r²SCAN can choose the wrong magnetic order, or give one to a crystal that really has none."], "caution": "The crystal's structure or ground state is in some doubt; see the notes after the results.", "structure": {"origin_choice": 2, "cell": {"a": 10.21}, "sites": [["Dy", "16c", 0, 0, 0], ["Tc", "16d", 0.5, 0.5, 0.5], ["O", "8a", 0.125, 0.125, 0.125], ["O", "48f", 0.4132, 0.125, 0.125]], "relaxed_in": "r²SCAN", "starting_structure": "a calculated one from the Materials Project"}, "values": {"band_gap_eV": 2.87, "gap_type": "indirect, but nearly direct", "least_direct_gap_eV": 2.9}, "ground_state": {"method": "r²SCAN", "program": "our DFT code", "energy_above_hull_meV_per_atom": 0, "band_gap_eV": 1.5, "magnetic_order_without_4f_moments": "antiferromagnetic"}, "notes_on_the_results": {"notes": ["The remaining notes are on the crystal's structure and ground state.", "In its magnetic order, a distortion shifts atoms by up to 0.01 Å, which is averaged out in the structure that is given."]}, "run_times": {"this_property": ["Our DFT code, HSE06 single point with band energies (44 atoms, 18 k-points, bands at 4 k-points, spin-polarised): 10 min on 32 vCPUs (AMD EPYC)."]}}